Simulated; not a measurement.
{"formula": "Mn3NiIr4", "space_group": "Pmmm", "property": "magnetocrystalline anisotropy and orbital moments", "method": {"name": "r²SCAN with spin–orbit coupling, in the projected form, by second variation, summed by tetrahedra", "program": "dft", "known_error": "On 20 ferromagnetic metals in our tests, given their measured structures and orders, it had the measured easy direction for 16 and the anisotropy constant within a factor of two for 10, but another order can reverse its sign. r²SCAN has no unique form for spins that can tilt. On 60 random magnets with small cells, in the DFT code but with smearing, older PAW data and coarser k-meshes, the spin–orbit part in its multicollinear form, which we trust less, differed from the projected form's by a median of 21%, and had the other sign for 6. In the projected form, second variation came within 10% of self-consistent runs for 56 of the 58 of those that had both."}, "notes": ["The anisotropy field is 2K/M, the magnetic hardness is √(K/μ₀M²), and the bound on the energy product is for a coercivity as large as that field.", "With so heavy an element, second variation can be a third off a self-consistent result.", "The anisotropy is for 0 K, and includes the dipolar energy. We haven't tested the orbital moments against measurements.", "The remaining notes are on the crystal's structure and ground state.", "r²SCAN can give a metal moments that are too large, or that the real one lacks, and can choose the wrong order.", "r²SCAN's large moments on Mn made several metals' volumes over 5% too large in our tests."], "structure": {"cell": {"a": 3.603, "b": 3.833, "c": 7.683}, "sites": [["Mn", "1a", 0, 0, 0], ["Mn", "2r", 0, 0.5, 0.2548], ["Ni", "1c", 0, 0, 0.5], ["Ir", "1f", 0.5, 0.5, 0], ["Ir", "1h", 0.5, 0.5, 0.5], ["Ir", "2s", 0.5, 0, 0.2521]], "relaxed_in": "r²SCAN", "starting_structure": "a calculated one from the Alexandria database"}, "values": {"anisotropy_constant_MJ_per_m3": 6.41, "anisotropy_energy_meV_per_magnetic_atom": 1.1, "easy_axis": "b", "hard_axis": "a", "direction_is_clear_of_the_k_point_error": true, "anisotropy_field_T": 40, "magnetic_hardness_parameter": 6.96, "bound_on_the_energy_product_kJ_per_m3": 33, "spin_magnetisation_T": 0.41, "orbital_moments_μB": {"spins along b": {"Mn1": 0.081, "Mn2": 0.079, "Ni": 0.002, "Ir1": 0.042, "Ir2": -0.071}, "spins along c": {"Mn1": 0.074, "Mn2": 0.078, "Ni": -0.004, "Ir1": -0.011, "Ir2": -0.041}}}, "ground_state": {"method": "r²SCAN", "program": "dft", "energy_above_hull_meV_per_atom": 15, "magnetic_order": "ferrimagnetic"}, "notes_on_the_results": {"notes": ["In the calculated order, spins are parallel out to 2.69 Å, and opposed in all of the Mn1–Mn2 pairs at 2.74 Å and in none of the Mn1–Mn1 pairs at 3.60 Å. An element's sites are numbered as they come in the structure. The real crystal's pattern can be another.", "Spin–orbit coupling is added to the collinear state by second variation. In r²SCAN the spin moments within atomic spheres are Mn1 −3.41, Mn2 3.34, Ni 0.59, Ir1 −0.07 μB. The magnetic atoms are taken to be those of Mn1, Mn2 and Ni.", "The easiest direction is b. Spins along c cost 1.06 meV per magnetic atom more, and along a, the hardest, 3.01. The barrier between the first two is K = 6.41 MJ/m³, to within about 0.38 from the k-points and how they are summed.", "In meV per magnetic atom, the energy along c less that along b is made of +0.91 from spin–orbit coupling in second variation with smearing, +0.13 from removing the smearing and +0.02 from the dipolar fields between the atoms (without a sample's shape). Half the change in each element's spin–orbit energy is Mn +0.04, Ni −0.06, Ir +0.83. That splits what two elements cause together equally between them, and would add up to the first part if second order were exact.", "Orbital moments are means over a site's atoms, projected on orthogonalised (Löwdin) atomic orbitals, in second variation, and positive where parallel to the atom's spin.", "The dipolar part is summed over the spin density of the run without spin–orbit coupling. It leaves out each atom's field on itself, taking an atom to be all the points that lie nearest to it.", "In its projected form, r²SCAN sees the spin density only along the direction that is being tested, so a tilt of the spins away from that direction has no exchange field.", "The finest k-mesh has 13,230 points. The directions' energies are summed on it by tetrahedra, which have no smearing but converge more slowly with the k-mesh. The density, the spin and orbital moments and the elements' shares have a Gaussian smearing of 0.1 eV. The PAW data and the cutoff, of 627 eV, are the defaults of the DFT code."]}, "run_times": {"this_property": ["r²SCAN single point (8 atoms, 490 k-points, spin-polarised): 39 s on 4 vCPUs (Intel Xeon).", "NumPy and SciPy, dipolar sum over the spin density: 5 s on 4 vCPUs (Intel Xeon).", "r²SCAN single point with force-theorem magnetic anisotropy, continued from the converged state, 2 runs (8 atoms, 490 k-points, spin-polarised): 5.9 min (3,920-point k-mesh for the non-self-consistent bands) and 16 min (13,230-point k-mesh for the non-self-consistent bands) on 4 vCPUs (Intel Xeon).", "Together these used 90 vCPU-minutes."]}}